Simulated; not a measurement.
{"formula": "BaNdInO4", "space_group": "P2_1/c", "property": "Bader charges", "method": {"name": "r²SCAN, with Bader's analysis of the density", "program": "our DFT code", "known_error": "In our tests on ten compounds of lanthanides with 4f in the core, our DFT code's charge on the lanthanide was 0.03 to 0.08 e higher than VASP's, and no other element's differed by more."}, "notes": ["A Bader charge is not an oxidation state: in a salt it's usually smaller, and in an alloy it also counts how the atoms share the space.", "Our own script averages the atoms' charges, and gives any maximum of the density on a bond between two like atoms of a non-metal or metalloid to those atoms.", "The remaining notes are on the crystal's structure and ground state.", "Nd is calculated as trivalent, with its 4f electrons held in the core, so their moment and levels are left out. Its PAW file is pslibrary's, regenerated with an added f projector that was set by agreement with VASP.", "The gap in r²SCAN is usually too narrow, but the 4f levels that are left out, above all Pr's and Tb's, can really lie inside a wide gap, and make the real one narrower still."], "structure": {"cell": {"a": 9.132, "b": 6.081, "c": 8.291, "beta": 103.38}, "sites": [["Ba", "4e", 0.1465, 0.2486, 0.0288], ["Nd", "4e", 0.4525, 0.7475, 0.6068], ["In", "4e", 0.1678, 0.7443, 0.2938], ["O", "4e", 0.0141, 0.0137, 0.2273], ["O", "4e", 0.1819, 0.6928, 0.0475], ["O", "4e", 0.3492, 0.0075, 0.8753], ["O", "4e", 0.3865, 0.5471, 0.831]], "relaxed_in": "r²SCAN", "starting_structure": "a measured one from the Crystallography Open Database"}, "values": {"mean_charges_e": {"Ba": 1.56, "Nd": 2.13, "In": 1.92, "O": -1.4}, "mean_basin_volumes_Å3": {"Ba": 24.3, "Nd": 17.3, "In": 11.3, "O": 14.8}}, "ground_state": {"method": "r²SCAN", "program": "our DFT code", "energy_above_hull_meV_per_atom": 0, "magnetic_order_without_4f_moments": "none"}, "run_times": {"this_property": ["Our DFT code, r²SCAN single point with Bader charges (28 atoms, 90 k-points): 26 s on 16 vCPUs (AMD EPYC)."]}}